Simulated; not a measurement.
{"material": "LaB₆ on β-Ga₂O₃(001)", "family": "contacts to zinc oxide and gallium oxide", "design": {"semiconductor": "beta-Ga2O3", "face": "(001)", "contact": "LaB6"}, "name": "LaB₆ on β-Ga₂O₃(001)", "semiconductor": "beta-Ga2O3", "semiconductor_face": "(001)", "contact": "LaB6", "contact_structure": "relaxed from COD 2104747", "contact_space_group": "Pm-3m", "spin": "none, so any magnetic order is left out", "terminating_element": null, "segregated_element": null, "method": "Periodic cells of alternating semiconductor and contact, each with two interfaces and its own orientation of the contact, which takes the strain. The learned potential PET-MAD chose each cell's endings and arrangement. The DFT code then relaxed all but the semiconductor's middle in r²SCAN (PAW, 480 eV). A barrier joins r²SCAN's Fermi level to the bulk's HSE06 band edges through the electrostatic potential in that middle. It and the interface energy are means of the cell's two interfaces. The interface energy is against the bulk semiconductor and the strained contact, whose strain energy is the learned potential's, at the chemical potentials given, which are in the middle of any range that is left free, and against the pure element for any added atoms. That with no reservoir has each cell at the potentials that favour it least, of those that the two crystals allow. A relaxation has settled once its forces are under 0.12 eV/Å and the next step promises under 0.03 eV, or once they are under 0.35 eV/Å and two steps have gained under 0.03 eV.", "check_against_measurements": {"summary": "This method failed its comparison with measurements on such contacts. Against published electron barriers of 28 contacts on ZnO and β-Ga₂O₃, it was 0.57 eV off (root mean square), and 0.28 eV too low on average. The difference between two contacts was 0.75 eV off, which is worse than the 0.25 eV of predicting none, as it makes barriers vary with the metal far more than measured ones do. Compounds and interface energies are unchecked. That comparison came before the search was made to favour stoichiometric faces, and a rerun of most of its cases was still worse than predicting none. The calculated gaps of ZnO and β-Ga₂O₃ are only 2.50 and 4.19 eV, against a measured 3.35 (as quoted in Allen's thesis, University of Canterbury, 2008) and 4.88 (as quoted by Mock et al., Physical Review B 96, 245205, 2017), so hole barriers are probably too low. So these values are this method's, and aren't known to be a real contact's.", "properties": {}}, "notes": ["every interface is clean and at 0 K; the search lets the outer 3 to 4 Å of each crystal mix, which for a reactive metal can take up most or all of the contact, as that may be only 11 Å thick", "the search is short and can miss the lowest arrangement, and the barriers have no image lowering or band bending", "the k-mesh is shifted to leave out the zone's centre, so states at a band's very edge aren't sampled; a negative barrier means that the Fermi level lies in the band, and its size is rough", "in choosing the cells, any more or less O than a stoichiometric face has was priced at whichever end of the semiconductor's range of chemical potentials favours it least"], "caution": "Some of these results are doubtful; see the notes after them.", "electron_barrier_eV": -0.13, "hole_barrier_eV": 4.31, "hse06_band_gap_eV": 4.19, "interface_energy_J_per_m2": -1.33, "interface_energy_with_no_reservoir_J_per_m2": 1.19, "values_are": "means over the cells", "cells_without_a_result": 0, "barrier_standard_error_eV": 0.27, "barrier_standard_error_is": "from the 0.27 eV by which such a contact's cells usually scatter", "chemical_potentials_against_the_elements_eV": {"Ga": -2.61, "O": -1.74, "La": -2.2, "B": -0.37}, "cells": [{"contact_face": "(100)", "contact_strains_percent": [4.3, 3.5], "area_angstrom2": 74.5, "formula": "B75Ga64La16O105", "electron_barrier_eV": -0.13, "hole_barrier_eV": 4.31, "interface_energy_J_per_m2": -1.33, "k_mesh": [4, 2, 1], "largest_force_eV_per_angstrom": 0.097, "relaxation_settled": true, "thickest_mixed_layer_angstrom": 0.6, "contact_atoms": 91, "contact_atoms_over_3.6_angstrom_from_the_semiconductors": 46, "structure_from_the_learned_potential": {"lattice_angstrom": [[-6.077, 0.0, 0.0], [0.0, -12.256, 0.0], [2.175, -3.785, 37.933]], "species": ["B", "B", "B", "B", "B", "B", "B", "B", "B", "B", "B", "B", "B", "B", "B", "B", "B", "B", "B", "B", "La", "La", "La", "La", "O", "O", "B", "B", "O", "O", "O", "O", "O", "O", "O", "O", "Ga", "Ga", "O", "O", "O", "Ga", "Ga", "O", "Ga", "Ga", "Ga", "Ga", "O", "O", "O", "O", "O", "O", "O", "O", "Ga", "Ga", "Ga", "Ga", "O", "O", "O", "O", "Ga", "Ga", "Ga", "Ga", "O", "O", "O", "O", "O", "O", "O", "O", "Ga", "Ga", "Ga", "Ga", "O", "O", "O", "O", "Ga", "Ga", "Ga", "Ga", "O", "O", "O", "O", "O", "O", "O", "O", "Ga", "Ga", "Ga", "Ga", "O", "O", "O", "O", "Ga", "Ga", "Ga", "Ga", "O", "O", "O", "O", "O", "O", "O", "O", "Ga", "Ga", "Ga", "Ga", "O", "O", "O", "O", "Ga", "Ga", "Ga", "Ga", "O", "O", "O", "O", "O", "O", "O", "O", "Ga", "Ga", "Ga", "Ga", "O", "O", "O", "O", "Ga", "Ga", "Ga", "Ga", "O", "O", "O", "O", "O", "O", "O", "O", "Ga", "Ga", "Ga", "Ga", "O", "O", "O", "O", "Ga", "Ga", "Ga", "Ga", "O", "O", "O", "O", "O", "O", "O", "O", "Ga", "Ga", "Ga", "Ga", "Ga", "Ga", "O", "O", "Ga", "O", "O", "O", "O", "O", "O", "Ga", "O", "O", "B", "O", "La", "La", "La", "La", "B", "B", "B", "B", "B", "B", "B", "B", "B", "B", "B", "B", "B", "B", "B", "B", "B", "B", "B", "B", "B", "B", "B", "B", "La", "La", "La", "La", "B", "B", "B", "B", "B", "B", "B", "B", "B", "B", "B", "B", "B", "B", "B", "B", "B", "B", "B", "B", "B", "B", "B", "B", "La", "La", "La", "La", "B", "B", "B", "B"], "cartesian_positions_angstrom": [[-1.261, -4.799, -15.16], [-1.219, -10.909, -15.163], [-0.065, -6.041, -15.072], [-3.034, -10.918, -15.045], [-4.238, -12.156, -14.999], [-0.048, -7.841, -15.008], [-1.258, -9.088, -15.029], [-3.079, -4.767, -14.997], [-6.038, -12.158, -15.007], [-1.215, -2.974, -14.988], [-4.344, -6.028, -14.974], [-4.244, -1.702, -14.927], [-6.028, -1.71, -14.937], [-3.03, -2.955, -14.911], [-4.335, -7.843, -14.916], [-3.067, -9.106, -14.913], [-2.035, -3.988, -13.818], [-2.053, -10.126, -13.836], [-5.358, -6.866, -13.729], [-5.076, -0.714, -13.684], [-5.481, -10.009, -12.979], [-5.423, -4.049, -12.89], [-1.904, -0.657, -12.83], [-2.43, -6.684, -12.819], [-1.697, -4.311, -12.518], [-1.729, -10.476, -12.538], [-5.603, -7.198, -11.94], [-4.847, -1.11, -11.898], [-3.623, -2.014, -11.805], [-0.785, -8.066, -11.807], [-4.463, -8.137, -11.661], [-6.028, -2.013, -11.638], [-5.75, -6.053, -11.046], [-4.697, -12.267, -10.919], [-2.913, -6.08, -10.661], [-1.587, -0.099, -10.622], [-1.382, -8.923, -10.218], [-3.119, -2.775, -10.166], [-5.952, -10.01, -10.139], [-4.628, -3.86, -10.088], [-2.919, -9.936, -10.025], [-4.429, -8.941, -9.97], [-0.068, -2.788, -9.939], [-1.589, -3.768, -9.896], [-4.486, -5.744, -9.6], [-0.043, -11.888, -9.588], [-3.031, -11.86, -9.529], [-1.556, -5.677, -9.437], [-1.428, -7.604, -8.898], [-3.112, -1.486, -8.833], [-4.54, -7.565, -8.792], [-6.066, -1.439, -8.745], [-4.541, -11.612, -8.247], [-0.002, -5.493, -8.247], [-1.521, -11.646, -8.131], [-3.036, -5.523, -8.105], [-6.078, -7.435, -7.43], [-4.553, -1.289, -7.404], [-1.515, -1.258, -7.37], [-3.049, -7.405, -7.364], [-6.065, -9.359, -7.244], [-4.568, -3.227, -7.213], [-3.045, -9.328, -7.21], [-1.51, -3.192, -7.16], [-4.553, -10.34, -6.827], [-0.002, -4.209, -6.814], [-1.519, -10.308, -6.814], [-3.037, -4.165, -6.792], [-4.583, -7.04, -6.274], [-3.047, -0.913, -6.276], [-1.507, -7.064, -6.293], [0.02, -0.89, -6.261], [-4.556, -10.768, -5.066], [-3.039, -4.649, -5.048], [-1.52, -10.756, -5.058], [-0.001, -4.659, -5.06], [-4.557, -7.505, -4.484], [-3.038, -1.377, -4.484], [-1.519, -7.505, -4.484], [0.0, -1.377, -4.484], [-4.557, -2.371, -4.196], [-3.038, -8.498, -4.196], [-1.519, -2.371, -4.196], [0.0, -8.498, -4.196], [-4.557, -4.28, -3.866], [-3.038, -10.408, -3.866], [-1.519, -4.28, -3.866], [0.0, -10.408, -3.866], [-4.557, -6.171, -3.178], [-3.038, -0.043, -3.178], [-1.519, -6.171, -3.178], [0.0, -0.043, -3.178], [-4.557, -10.242, -2.462], [-3.038, -4.115, -2.462], [-1.519, -10.242, -2.462], [0.0, -4.115, -2.462], [-4.557, -12.133, -1.775], [-3.038, -6.005, -1.775], [-1.519, -12.133, -1.775], [0.0, -6.005, -1.775], [-4.557, -1.787, -1.445], [-3.038, -7.915, -1.445], [-1.519, -1.787, -1.445], [0.0, -7.915, -1.445], [-4.557, -8.908, -1.156], [-3.038, -2.78, -1.156], [-1.519, -8.908, -1.156], [0.0, -2.78, -1.156], [-4.557, -5.652, -0.616], [-3.038, -11.78, -0.616], [-1.519, -5.652, -0.616], [0.0, -11.78, -0.616], [-4.557, -9.376, 0.616], [-3.038, -3.248, 0.616], [-1.519, -9.376, 0.616], [0.0, -3.248, 0.616], [-4.557, -6.119, 1.156], [-3.038, -12.247, 1.156], [-1.519, -6.119, 1.156], [0.0, -12.247, 1.156], [-4.557, -0.985, 1.445], [-3.038, -7.113, 1.445], [-1.519, -0.985, 1.445], [0.0, -7.113, 1.445], [-4.557, -2.894, 1.775], [-3.038, -9.022, 1.775], [-1.519, -2.894, 1.775], [0.0, -9.022, 1.775], [-4.557, -4.785, 2.462], [-3.038, -10.913, 2.462], [-1.519, -4.785, 2.462], [0.0, -10.913, 2.462], [-4.557, -8.857, 3.178], [-3.038, -2.729, 3.178], [-1.519, -8.857, 3.178], [0.0, -2.729, 3.178], [-4.557, -10.747, 3.866], [-3.038, -4.619, 3.866], [-1.519, -10.747, 3.866], [0.0, -4.619, 3.866], [-4.557, -0.401, 4.196], [-3.038, -6.529, 4.196], [-1.519, -0.401, 4.196], [0.0, -6.529, 4.196], [-4.557, -7.522, 4.484], [-3.038, -1.394, 4.484], [-1.519, -7.522, 4.484], [0.0, -1.394, 4.484], [-4.562, -4.252, 5.044], [-3.038, -10.4, 5.075], [-1.515, -4.251, 5.043], [0.001, -10.386, 5.072], [-4.563, -8.034, 6.255], [-3.037, -1.844, 6.262], [-1.517, -8.035, 6.255], [0.002, -1.742, 6.337], [-1.513, -4.689, 6.792], [-4.564, -4.689, 6.793], [-6.074, -10.88, 6.816], [-3.036, -10.852, 6.838], [-3.038, -5.704, 7.146], [-0.001, -5.714, 7.175], [-1.518, -11.778, 7.292], [-4.554, -11.776, 7.295], [-0.001, -7.637, 7.343], [-3.04, -7.642, 7.346], [-1.573, -1.454, 7.465], [-4.498, -1.451, 7.466], [-4.597, -3.4, 8.147], [-1.473, -3.404, 8.147], [-3.042, -9.512, 8.187], [0.0, -9.538, 8.232], [-4.561, -7.456, 8.75], [-1.518, -7.453, 8.75], [-3.032, -1.379, 8.822], [0.001, -1.259, 8.936], [-3.034, -3.159, 9.453], [-1.505, -9.279, 9.512], [-4.584, -9.282, 9.52], [-6.066, -3.086, 9.535], [-1.506, -6.006, 9.847], [-4.554, -6.018, 9.858], [-3.034, -5.067, 9.872], [-6.064, -4.98, 9.918], [-0.015, -0.042, 10.264], [-1.434, -11.057, 10.392], [-4.666, -11.07, 10.424], [-3.046, -9.0, 10.74], [-0.005, -8.74, 10.854], [-1.493, -2.982, 10.833], [-4.557, -2.944, 10.84], [-3.039, -10.83, 11.407], [-1.203, -6.696, 11.534], [-4.867, -6.705, 11.542], [-0.001, -7.563, 11.767], [-0.126, -0.686, 12.03], [-2.999, -2.081, 12.358], [-0.007, -4.493, 12.528], [-3.032, -7.537, 12.861], [-0.004, -10.511, 12.884], [-0.025, -1.23, 13.349], [-3.023, -4.604, 13.374], [-3.029, -10.75, 13.466], [-0.002, -7.758, 13.512], [-5.176, -2.357, 14.489], [-0.9, -2.359, 14.51], [-3.94, -3.646, 14.585], [-2.132, -3.648, 14.607], [-3.941, -5.442, 14.667], [-2.13, -5.443, 14.68], [-3.934, -9.787, 14.692], [-5.17, -0.556, 14.666], [-5.187, -6.726, 14.702], [-2.14, -9.79, 14.706], [-0.885, -6.727, 14.709], [-3.943, -11.593, 14.7], [-2.135, -11.595, 14.717], [-0.912, -0.559, 14.698], [-5.161, -8.537, 14.756], [-0.908, -8.54, 14.764], [-6.062, -1.544, 15.816], [-3.047, -4.505, 15.896], [-3.049, -10.679, 15.921], [-6.065, -7.616, 15.959], [-3.035, -1.543, 16.682], [-6.058, -10.715, 16.807], [-3.031, -7.589, 16.818], [-6.054, -4.551, 16.711], [0.017, -1.56, 17.515], [-3.048, -10.662, 17.581], [0.012, -7.618, 17.606], [-3.047, -4.528, 17.582], [-0.901, -0.602, 18.726], [-3.935, -9.788, 18.844], [-0.902, -6.706, 18.799], [-3.934, -3.654, 18.839], [-0.897, -2.409, 18.777], [-3.933, -11.598, 18.792], [-0.898, -8.521, 18.826], [-3.934, -5.457, 18.816], [-5.174, -0.605, 18.755], [-2.136, -9.787, 18.82], [-5.175, -6.712, 18.827], [-2.134, -3.656, 18.815], [-5.175, -2.404, 18.804], [-2.136, -11.599, 18.768], [-5.18, -8.518, 18.852], [-2.134, -5.456, 18.793], [-0.029, -1.461, 19.99], [-3.006, -10.735, 20.041], [-0.033, -7.582, 20.045], [-3.01, -4.583, 20.054], [-2.979, -1.508, 20.871], [-6.072, -10.755, 20.887], [-2.99, -7.615, 20.906], [-6.064, -4.624, 20.914], [-0.018, -1.474, 21.666], [-3.006, -10.758, 21.713], [-0.024, -7.596, 21.704], [-2.965, -4.621, 21.734]]}, "structure_relaxed_in_r2scan": {"lattice_angstrom": [[-6.077, 0.0, 0.0], [0.0, -12.256, 0.0], [2.232, -3.92, 37.917]], "species": ["B", "B", "B", "B", "B", "B", "B", "B", "B", "B", "B", "B", "B", "B", "B", "B", "B", "B", "B", "B", "La", "La", "La", "La", "O", "O", "B", "B", "O", "O", "O", "O", "O", "O", "O", "O", "Ga", "Ga", "O", "O", "O", "Ga", "Ga", "O", "Ga", "Ga", "Ga", "Ga", "O", "O", "O", "O", "O", "O", "O", "O", "Ga", "Ga", "Ga", "Ga", "O", "O", "O", "O", "Ga", "Ga", "Ga", "Ga", "O", "O", "O", "O", "O", "O", "O", "O", "Ga", "Ga", "Ga", "Ga", "O", "O", "O", "O", "Ga", "Ga", "Ga", "Ga", "O", "O", "O", "O", "O", "O", "O", "O", "Ga", "Ga", "Ga", "Ga", "O", "O", "O", "O", "Ga", "Ga", "Ga", "Ga", "O", "O", "O", "O", "O", "O", "O", "O", "Ga", "Ga", "Ga", "Ga", "O", "O", "O", "O", "Ga", "Ga", "Ga", "Ga", "O", "O", "O", "O", "O", "O", "O", "O", "Ga", "Ga", "Ga", "Ga", "O", "O", "O", "O", "Ga", "Ga", "Ga", "Ga", "O", "O", "O", "O", "O", "O", "O", "O", "Ga", "Ga", "Ga", "Ga", "O", "O", "O", "O", "Ga", "Ga", "Ga", "Ga", "O", "O", "O", "O", "O", "O", "O", "O", "Ga", "Ga", "Ga", "Ga", "Ga", "Ga", "O", "O", "Ga", "O", "O", "O", "O", "O", "O", "Ga", "O", "O", "B", "O", "La", "La", "La", "La", "B", "B", "B", "B", "B", "B", "B", "B", "B", "B", "B", "B", "B", "B", "B", "B", "B", "B", "B", "B", "B", "B", "B", "B", "La", "La", "La", "La", "B", "B", "B", "B", "B", "B", "B", "B", "B", "B", "B", "B", "B", "B", "B", "B", "B", "B", "B", "B", "B", "B", "B", "B", "La", "La", "La", "La", "B", "B", "B", "B"], "cartesian_positions_angstrom": [[-1.319, -4.714, -15.087], [-1.275, -10.83, -15.074], [-0.127, -5.938, -14.99], [-3.096, -10.837, -14.975], [-4.294, -12.062, -14.94], [-0.106, -7.75, -14.958], [-1.309, -8.986, -14.963], [-3.143, -4.679, -14.948], [-6.111, -12.06, -14.928], [-1.282, -2.864, -14.943], [-4.39, -5.925, -14.904], [-4.305, -1.618, -14.908], [-6.11, -1.622, -14.911], [-3.095, -2.853, -14.883], [-4.373, -7.753, -14.881], [-3.126, -9.002, -14.868], [-2.115, -3.867, -13.742], [-2.129, -10.01, -13.746], [-5.402, -6.764, -13.648], [-5.131, -0.643, -13.634], [-5.477, -9.92, -13.044], [-5.437, -3.887, -13.035], [-1.993, -0.548, -12.89], [-2.404, -6.61, -12.913], [-1.795, -4.192, -12.444], [-1.808, -10.367, -12.446], [-5.664, -7.142, -11.854], [-4.87, -1.06, -11.855], [-3.635, -1.947, -11.758], [-0.832, -8.005, -11.75], [-4.516, -8.067, -11.6], [-6.043, -1.947, -11.593], [-5.85, -6.046, -10.84], [-4.702, -12.229, -10.821], [-2.897, -6.077, -10.655], [-1.625, -0.077, -10.596], [-1.449, -8.934, -10.24], [-3.065, -2.773, -10.179], [-6.012, -9.99, -10.044], [-4.578, -3.838, -9.998], [-2.982, -9.921, -9.937], [-4.495, -8.922, -9.962], [-0.027, -2.787, -9.948], [-1.548, -3.761, -9.816], [-4.408, -5.722, -9.571], [-0.099, -11.874, -9.572], [-3.096, -11.864, -9.556], [-1.422, -5.719, -9.573], [-1.445, -7.622, -8.85], [-3.096, -1.492, -8.79], [-4.526, -7.567, -8.74], [-6.075, -1.442, -8.714], [-4.552, -11.628, -8.181], [0.008, -5.51, -8.175], [-1.53, -11.648, -8.093], [-3.011, -5.529, -8.091], [-6.062, -7.408, -7.427], [-4.562, -1.279, -7.404], [-1.534, -1.26, -7.388], [-3.015, -7.392, -7.397], [-6.054, -9.337, -7.147], [-4.571, -3.212, -7.12], [-3.031, -9.315, -7.114], [-1.516, -3.181, -7.066], [-4.541, -10.333, -6.818], [-0.01, -4.211, -6.812], [-1.507, -10.307, -6.811], [-3.039, -4.184, -6.806], [-4.557, -7.031, -6.248], [-3.055, -0.899, -6.25], [-1.496, -7.052, -6.263], [0.005, -0.882, -6.238], [-4.554, -10.76, -5.032], [-3.038, -4.634, -5.024], [-1.517, -10.749, -5.028], [-0.001, -4.645, -5.028], [-4.557, -7.505, -4.484], [-3.038, -1.377, -4.484], [-1.519, -7.505, -4.484], [0.0, -1.377, -4.484], [-4.557, -2.371, -4.196], [-3.038, -8.498, -4.196], [-1.519, -2.371, -4.196], [0.0, -8.498, -4.196], [-4.557, -4.28, -3.866], [-3.038, -10.408, -3.866], [-1.519, -4.28, -3.866], [0.0, -10.408, -3.866], [-4.557, -6.171, -3.178], [-3.038, -0.043, -3.178], [-1.519, -6.171, -3.178], [0.0, -0.043, -3.178], [-4.557, -10.242, -2.462], [-3.038, -4.115, -2.462], [-1.519, -10.242, -2.462], [0.0, -4.115, -2.462], [-4.557, -12.133, -1.775], [-3.038, -6.005, -1.775], [-1.519, -12.133, -1.775], [0.0, -6.005, -1.775], [-4.557, -1.787, -1.445], [-3.038, -7.915, -1.445], [-1.519, -1.787, -1.445], [0.0, -7.915, -1.445], [-4.557, -8.908, -1.156], [-3.038, -2.78, -1.156], [-1.519, -8.908, -1.156], [0.0, -2.78, -1.156], [-4.557, -5.652, -0.616], [-3.038, -11.78, -0.616], [-1.519, -5.652, -0.616], [0.0, -11.78, -0.616], [-4.557, -9.376, 0.616], [-3.038, -3.248, 0.616], [-1.519, -9.376, 0.616], [0.0, -3.248, 0.616], [-4.557, -6.119, 1.156], [-3.038, -12.247, 1.156], [-1.519, -6.119, 1.156], [0.0, -12.247, 1.156], [-4.557, -0.985, 1.445], [-3.038, -7.113, 1.445], [-1.519, -0.985, 1.445], [0.0, -7.113, 1.445], [-4.557, -2.894, 1.775], [-3.038, -9.022, 1.775], [-1.519, -2.894, 1.775], [0.0, -9.022, 1.775], [-4.557, -4.785, 2.462], [-3.038, -10.913, 2.462], [-1.519, -4.785, 2.462], [0.0, -10.913, 2.462], [-4.557, -8.857, 3.178], [-3.038, -2.729, 3.178], [-1.519, -8.857, 3.178], [0.0, -2.729, 3.178], [-4.557, -10.747, 3.866], [-3.038, -4.619, 3.866], [-1.519, -10.747, 3.866], [0.0, -4.619, 3.866], [-4.557, -0.401, 4.196], [-3.038, -6.529, 4.196], [-1.519, -0.401, 4.196], [0.0, -6.529, 4.196], [-4.557, -7.522, 4.484], [-3.038, -1.394, 4.484], [-1.519, -7.522, 4.484], [0.0, -1.394, 4.484], [-4.562, -4.269, 5.018], [-3.038, -10.413, 5.046], [-1.515, -4.269, 5.017], [0.0, -10.398, 5.042], [-4.563, -8.046, 6.235], [-3.038, -1.861, 6.228], [-1.515, -8.046, 6.235], [0.001, -1.756, 6.3], [-1.516, -4.687, 6.798], [-4.563, -4.687, 6.799], [-6.076, -10.87, 6.817], [-3.038, -10.856, 6.84], [-3.039, -5.723, 7.058], [-0.001, -5.726, 7.095], [-1.517, -11.798, 7.2], [-4.559, -11.796, 7.202], [-0.001, -7.64, 7.358], [-3.039, -7.652, 7.365], [-1.569, -1.477, 7.468], [-4.505, -1.475, 7.469], [-4.602, -3.386, 8.105], [-1.473, -3.388, 8.104], [-3.039, -9.521, 8.158], [-0.001, -9.546, 8.209], [-4.564, -7.456, 8.726], [-1.515, -7.454, 8.726], [-3.036, -1.361, 8.753], [-0.001, -1.257, 8.901], [-3.038, -3.119, 9.486], [-1.494, -9.291, 9.538], [-4.59, -9.292, 9.541], [-6.071, -3.083, 9.601], [-1.509, -6.005, 9.868], [-4.563, -6.012, 9.871], [-3.039, -5.072, 9.766], [-6.072, -4.985, 9.867], [-0.008, -0.081, 10.288], [-1.431, -11.097, 10.393], [-4.657, -11.103, 10.409], [-3.043, -9.021, 10.705], [-0.002, -8.779, 10.822], [-1.54, -2.911, 10.762], [-4.529, -2.888, 10.769], [-3.038, -10.825, 11.417], [-1.212, -6.752, 11.509], [-4.863, -6.755, 11.512], [-0.001, -7.596, 11.761], [-0.073, -0.748, 12.044], [-3.012, -2.119, 12.448], [-0.003, -4.689, 12.77], [-3.035, -7.567, 12.919], [-0.007, -10.555, 12.92], [-0.012, -1.291, 13.369], [-3.031, -4.621, 13.438], [-3.033, -10.744, 13.472], [-0.001, -7.766, 13.515], [-5.163, -2.404, 14.55], [-0.91, -2.404, 14.559], [-3.948, -3.671, 14.663], [-2.126, -3.672, 14.672], [-3.956, -5.488, 14.733], [-2.117, -5.489, 14.735], [-3.949, -9.804, 14.719], [-5.162, -0.582, 14.696], [-5.17, -6.736, 14.746], [-2.127, -9.804, 14.726], [-0.902, -6.735, 14.748], [-3.944, -11.622, 14.716], [-2.132, -11.624, 14.719], [-0.915, -0.584, 14.712], [-5.157, -8.573, 14.763], [-0.916, -8.573, 14.768], [-6.069, -1.534, 15.858], [-3.042, -4.552, 15.957], [-3.041, -10.73, 15.952], [-6.07, -7.647, 15.989], [-3.041, -1.549, 16.738], [-6.07, -10.685, 16.808], [-3.041, -7.598, 16.772], [-6.07, -4.648, 16.751], [0.009, -1.568, 17.543], [-3.039, -10.707, 17.602], [0.006, -7.65, 17.629], [-3.041, -4.576, 17.61], [-0.903, -0.625, 18.788], [-3.944, -9.813, 18.864], [-0.909, -6.74, 18.848], [-3.945, -3.682, 18.859], [-0.904, -2.45, 18.812], [-3.94, -11.638, 18.826], [-0.906, -8.568, 18.856], [-3.941, -5.502, 18.852], [-5.166, -0.625, 18.798], [-2.123, -9.812, 18.848], [-5.166, -6.743, 18.862], [-2.124, -3.682, 18.847], [-5.166, -2.447, 18.822], [-2.126, -11.638, 18.819], [-5.166, -8.566, 18.871], [-2.13, -5.504, 18.84], [-0.015, -1.51, 20.047], [-3.015, -10.756, 20.088], [-0.021, -7.629, 20.09], [-3.022, -4.606, 20.099], [-3.021, -1.504, 20.868], [-6.07, -10.781, 20.89], [-3.023, -7.641, 20.876], [-6.071, -4.613, 20.884], [-0.0, -1.537, 21.712], [-3.017, -10.794, 21.746], [-0.013, -7.651, 21.737], [-2.975, -4.653, 21.758]]}}], "notes_on_the_results": {"notes": ["in cell 1 the two interfaces together hold much more O than the semiconductor's formula gives, as the search could add and remove atoms; a real contact with less O to draw on could have another barrier", "at electron barriers under 0.31 eV the Fermi level is inside r²SCAN's own conduction band, whose electrons may hold the barrier up", "a negative interface energy may mean that the two crystals gain by reacting, or may come from where a free chemical potential was put in its range. The barrier is that of the arrangements found, and another search could give a different one", "the search could add or remove atoms at the chemical potentials given, as if from a reservoir, and the interface energy includes what that gained; had the two crystals been their only source, with pure elements left over, the same cells would give 1.19 J/m², or less if those elements reacted in turn", "the valence edge is the highest level on the k-mesh, without spin–orbit coupling, so the gap and the hole barrier may be a little over this method's converged values"]}, "run_times": ["structure search with the learned potential PET-MAD, 4 runs (260 to 272 atoms): 1,283 to 1,977 s each on 16 vCPUs (AMD EPYC, Intel Xeon).", "r²SCAN relaxation (260 atoms): 563 s on 16 vCPUs (Intel Xeon).", "r²SCAN single point (260 atoms): 1,167 s on 16 vCPUs (Intel Xeon)."]}